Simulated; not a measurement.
{"formula": "KZnSb", "space_group": "P6_3/mmc", "property": "surface energy and band edges", "of": {"face": "(1 0 -1 0)", "termination": "Zn (out of ZnSb), with Sb (out of ZnSb) at 1.30 Å and 2 K at 2.60 Å beneath it as cut"}, "method": {"name": "r²SCAN+rVV10 on a slab, with HSE06 for the band edges that are marked so", "program": "dft", "known_error": "In our tests on ten faces, ionisation energies were on average 0.4 eV off in HSE06 and 0.8 in r²SCAN, and up to 1.1 and 1.7 too low (MgO), and seven faces' affinities 0.3 and 0.4 eV off on average, and up to 0.9 and 1.2; the surface energy is untested."}, "notes": ["The band edges are the crystal's own, and leave out the face's states in the gap.", "The cut isn't flat, but goes round some atoms.", "The cut breaks 8.6 K–Sb (3.67 Å) and 4.3 Zn–Sb (2.60 Å) bonds per nm², besides 17.1 K–Zn (3.67 Å) and 8.6 K–K (4.51 Å) contacts, for the two new faces together.", "The slab is bare and stoichiometric. A learned potential (PET-OMat) chose its cut and starting positions, from which r²SCAN+rVV10 relaxed it, with its middle held. A reconstruction may have been missed.", "The remaining notes are on the crystal's structure and ground state.", "Without spin–orbit coupling, a narrow gap in r²SCAN+rVV10 of a compound of Sb, Te, Hg or Tl can be too wide as well as too narrow.", "With spin–orbit coupling a gap in r²SCAN+rVV10 is usually too narrow, so it needn't be nearer the real one than the gap without."], "caution": "Some of these results are doubtful; see the notes after them.", "structure": {"cell": {"a": 4.507, "c": 10.37}, "sites": [["K", "2a", 0, 0, 0], ["Zn", "2c", "1/3", "2/3", 0.25], ["Sb", "2d", "1/3", "2/3", 0.75]], "relaxed_in": "r²SCAN+rVV10", "starting_structure": "a measured one from the Crystallography Open Database", "slab": {"atoms": 36, "thickness_A": 23.4, "surface_cell": {"a": 4.51, "b": 10.37, "gamma": 90.0}}}, "values": {"surface_energy_J_per_m2": 0.67, "ionisation_energy_eV": 2.99, "electron_affinity_eV": 1.91, "ionisation_energy_hse06_eV": 3.0, "electron_affinity_hse06_eV": 1.58, "gap_at_face_eV": 0.39, "empty_surface_states_below_conduction_bottom_eV": 0.69, "tensile_surface_stress_averaged_over_directions_N_per_m": -0.1, "outer_atoms_move_out_from_slab_middle_A": {"Zn": -0.33}}, "ground_state": {"method": "r²SCAN+rVV10", "program": "dft", "energy_above_hull_meV_per_atom": 0, "magnetic_order": "none"}, "notes_on_the_results": {"notes": ["The values leave out spin–orbit coupling, which takes the crystal's gap from 1.08 to 0.89 eV, and can move both band edges.", "Another cut of this face, which the learned potential puts about as low or lower, wasn't calculated to the end or failed a check."]}, "run_times": {"this_property": ["The learned potential PET-OMat, first guess at the structure, which DFT may not use (6 atoms): 12 s on 4 vCPUs (Intel Xeon).", "The learned potential PET-OMat, screening and relaxations of candidate slabs, 3 runs (at most 128 atoms): from 25 s (1 face) to 3.9 min (13 faces) on 16 vCPUs (AMD EPYC), summing to 5.5 min.", "r²SCAN+rVV10 relaxation in a fixed cell, 7 runs (cell with vacuum): from 9 s (24 atoms, 15 k-points, 4 steps) to 54 s (42 atoms, 6 k-points, 6 steps) on 16 vCPUs, summing to 2.8 min.", "r²SCAN+rVV10 single point, 6 runs (cell with vacuum): from 10 s (24 atoms, 21 k-points) to 55 s (60 atoms, 6 k-points) on 16 vCPUs, summing to 2.4 min.", "r²SCAN+rVV10 single point, 6 runs: from 9 s (6 atoms, 90 k-points) to 52 s (24 atoms, 8 k-points, cell with vacuum) on 4 vCPUs (Intel Xeon), summing to 2.6 min.", "r²SCAN+rVV10 single point with band energies, 3 runs (cell with vacuum): from 32 s (36 atoms, 21 k-points, bands at 18 k-points) to 75 s (24 atoms, 28 k-points, bands at 22 k-points) on 16 vCPUs, summing to 2.6 min.", "r²SCAN+rVV10 single point with band energies, 2 runs (6 atoms, bands at 1 k-point): 6 s (50 k-points) and 7 s (108 k-points) on 4 vCPUs (Intel Xeon).", "HSE06 single point with band energies (6 atoms, 108 k-points, bands at 1 k-point): 12 s on 16 vCPUs (AMD EPYC).", "HSE06 single point, 3 runs (cell with vacuum): from 40 s (24 atoms, 8 k-points) to 45 s (42 atoms, 2 k-points) on 16 vCPUs, summing to 2.1 min.", "r²SCAN+rVV10 single point (12 atoms, 112 k-points): 8 s on 4 vCPUs (AMD EPYC 9R45).", "Together these used 4.4 vCPU-hours.", "These runs were for 4 cuts of its faces together."]}}